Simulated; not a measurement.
{"formula": "Cs2CePu2Se6", "space_group": "C2/m", "property": "effective masses", "method": {"name": "r²SCAN+rVV10 without spin–orbit coupling or phonons, as the bare bands' conductivity masses, averaged over each edge's carriers at 300 K", "program": "The DFT code and BoltzTraP2 26.3.1"}, "notes": ["A carrier's mass is the harmonic mean over directions.", "The distance to the next band is the least at one k-point, among the states within 0.1 eV of the edge.", "A density-of-states mass is that of one band with both spins which would hold as many carriers.", "The moments are held in their order, which a real crystal may have lost at 300 K. Another order, even of nearly the same energy, can halve or double a heavy mass.", "Values are capped at 50 mₑ. A heavier mass is only rough, and the interpolation's noise can make it far too light.", "In reality an actinide's 5f bands are much changed by spin–orbit coupling and by correlation, which are left out, so the figures for any edge that is made of them are only a rough guide.", "Coordinates of k are in the reciprocal axes of the conventional cell.", "The remaining notes are on the crystal's structure and ground state.", "r²SCAN leaves the 4f electron of trivalent Ce at the Fermi level, which can make an insulator a metal. A partly filled 4f shell has several states in r²SCAN, and a calculation can end in one that is up to 0.1 eV per atom above the lowest.", "A partly filled 5f shell has several states in r²SCAN, and a calculation can end in one that is up to 0.1 eV per atom above the lowest, with another gap and another ranking of the magnetic orders.", "r²SCAN puts the filled 5f levels of plutonium too high and the empty ones too low, so the real gap may be much wider than r²SCAN's.", "The ground state's two gaps alone don't show whether spin–orbit coupling has inverted the bands.", "With spin–orbit coupling a gap in r²SCAN+rVV10 is usually too narrow, unless the bands are inverted, so it needn't be nearer the real one than the gap without.", "r²SCAN+rVV10 can choose the wrong magnetic order, or give one to a crystal that really has none."], "caution": "Some of these results are doubtful; see the notes after them.", "structure": {"cell": {"a": 7.345, "b": 12.799, "c": 8.782, "beta": 106.36}, "sites": [["Cs", "4g", 0, 0.1675, 0], ["Ce", "2c", 0, 0, 0.5], ["Pu", "4h", 0, 0.3337, 0.5], ["Se", "4i", 0.2687, 0, 0.3159], ["Se", "8j", 0.2262, 0.1651, 0.6835]], "relaxed_in": "r²SCAN+rVV10", "starting_structure": "a calculated one from the Alexandria database"}, "values": {"electron_mass_mₑ": 9.9, "electron_masses_by_direction_mₑ": {"along b": 4.5, "along a": 12, "normal to the ab plane": "over 50"}, "electron_density_of_states_mass_mₑ": 7.3, "effective_density_of_conduction_states_at_300_K_per_cm3": 4.9e+20, "conduction_bottom_at": "zone-boundary point k = (0.5, 0.5, −0.5)", "distance_to_the_next_conduction_band_of_its_spin_eV": 0.01, "distance_to_the_conduction_bottom_of_the_other_spin_eV": 0.42, "hole_mass_mₑ": "over 50", "hole_masses_by_direction_mₑ": {"along b": 34, "along a": 40, "normal to the ab plane": "over 50"}, "hole_density_of_states_mass_mₑ": 17, "effective_density_of_valence_states_at_300_K_per_cm3": 1.7e+21, "valence_top_at": "near k = (0.28, 0.02, 0.37)", "distance_to_the_next_valence_band_of_its_spin_eV": 0.0, "distance_to_the_valence_top_of_the_other_spin_eV": 1.03}, "ground_state": {"method": "r²SCAN+rVV10", "program": "dft", "energy_above_hull_meV_per_atom": 19, "magnetic_order": "ferromagnetic", "kind_of_order_is_decided_in_this_method": false}, "notes_on_the_results": {"notes": ["Spin–orbit coupling, which is left out, takes much of r²SCAN+rVV10's gap, so the real masses may be far from these, and even several times lighter.", "Electrons, whose edge lies at the zone-boundary point k = (0.5, 0.5, −0.5): 4.54 mₑ along b, 11.9 along a and 2000 normal to the ab plane, with a harmonic mean of 9.85. Their density-of-states mass, that of one band with both spins which would hold as many carriers as all their valleys do, is 7.29 mₑ. At the edge's own wavevector, the next band of its spin lies 0.09 eV higher. Among the states within 0.1 eV of the edge, that vertical distance falls to about 0.01 eV. The other spin's edge lies about 0.42 eV higher.", "Holes, whose edge lies at a point near k = (0.28, 0.02, 0.37): 33.5 mₑ along b, 39.7 along a and 1500 normal to the ab plane, with a harmonic mean of 54. Their density-of-states mass, that of one band with both spins which would hold as many carriers as all their valleys do, is 16.7 mₑ. At the edge's own wavevector, the next band of its spin lies 0.07 eV lower. Among the states within 0.1 eV of the edge, that vertical distance falls to zero. The other spin's edge lies about 1.03 eV lower.", "HSE06 puts the conduction bottom at zone-boundary point k = (0, 1, 0), so the electrons' masses may differ from these.", "HSE06 puts the valence top at Γ, so the holes' masses may differ from these.", "The gap of these bands, 0.31 eV, is well under HSE06's, 1.02, so their edges may be other states than the real ones, or have other shapes.", "The conduction band may be cerium's 4f, which r²SCAN misplaces.", "The remaining notes are on the crystal's structure and ground state.", "The ground state's moments on plutonium are the spins alone, without the orbital moments that spin–orbit coupling brings. The real moments on plutonium, and their order, may be quite different, or they may vanish.", "The magnetic order is undecided, since the states that were compared may fill their orbitals differently."], "on_the_method": {"known_error": "We have no test on magnets or on bands as narrow as its electrons' and holes', whose masses depend strongly on the functional, and whose real carriers often hop as small polarons."}}, "run_times": {"this_property": ["r²SCAN+rVV10 single point with band energies, 6 runs (11 atoms, 245 k-points, spin-polarised): from 5.7 min (bands at 22 k-points) to 19 min (bands at 320 k-points) on 16 vCPUs, summing to 82 min.", "BoltzTraP2, band interpolation and Boltzmann transport (11 atoms, 15 bands, 332 irreducible k-points): 11 s on 4 vCPUs (AMD EPYC).", "Together these used 22 vCPU-hours."]}}